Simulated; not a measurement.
{"formula": "Au3Sn2Bi2", "space_group": "C2/m", "property": "Mössbauer parameters", "of": {"nucleus": "197Au"}, "method": {"name": "r²SCAN+rVV10", "program": "dft", "known_error": "Those of linear gold(I) were 11 to 38% too small, and those of square-planar gold(III) up to 1.9 mm/s off, most of all where the measured one is near zero."}, "notes": ["Spin–orbit coupling is left out, which can move the gradients at and beside Au, Sn and Bi. In our tests it moved some heavy elements' by next to nothing, and Bi's in Bi₂Se₃ by over half.", "Where the asymmetry is near 1, the signs and Vzz's axis say little.", "The line was fitted to shifts from −1.47 to +2.45 mm/s, so one outside that range may be further off."], "values": {"sites": {"Au1": {"isomer_shift_mm_per_s": null, "quadrupole_splitting_mm_per_s": 1.21, "Vzz_1e21_V_per_m2": 10.1, "asymmetry": 0.88, "Vzz_axis": "at 72° to its shortest bond (to Sn)"}, "Au2": {"isomer_shift_mm_per_s": null, "quadrupole_splitting_mm_per_s": -0.32, "Vzz_1e21_V_per_m2": -3.02, "asymmetry": 0.29, "Vzz_axis": "along b"}}}, "structure": {"cell": {"a": 12.854, "b": 4.321, "c": 7.494, "beta": 121.02}, "sites": [["Au", "2a", 0, 0, 0], ["Au", "4i", 0.2603, 0, 0.2588], ["Sn", "4i", 0.3649, 0, 0.0194], ["Bi", "4i", 0.1178, 0, 0.4722]], "relaxed_in": "r²SCAN+rVV10", "starting_structure": "a calculated one from the Alexandria database"}, "ground_state": {"method": "r²SCAN+rVV10", "program": "dft", "energy_above_hull_meV_per_atom": 24, "magnetic_order": "none"}, "notes_on_the_results": {"notes": ["The parameters are for atoms at rest. Velocities are for the γ ray of 77.3 keV. The splitting has the sign of eQVzz, for the ground level's tabulated quadrupole moment Q of +547 mb (Stone, IAEA, INDC(NDS)-0833, 2021). A site's number counts its element's sites in the structure's order.", "At Au1 the isomer shift comes out as +2.57 mm/s.", "At Au2 the isomer shift comes out as +3.13 mm/s.", "By Löwdin's projections in the DFT code, Au1's d orbitals hold 9.64 electrons, and dxy + dx²−y² − (dxz + dyz)/2 − dz² is −0.03, with z along the axis of Vzz; Au2's d orbitals hold 9.60 electrons, and dxy + dx²−y² − (dxz + dyz)/2 − dz² is +0.02, with z along the axis of Vzz. These counts move charge from anions to cations, so they compare only between sites with like neighbours, and to about 0.03 electron. A positive imbalance makes Vzz more positive, but uneven p orbitals, which aren't counted, often outweigh it.", "The isomer shift is against a source in Pt, from the density at the nucleus by a straight line that is fitted to the measured shifts of 12 sites. It misses those by nearly a fifth of their range, so the shift isn't given as a value.", "The remaining notes are on the crystal's structure and ground state.", "Spin–orbit coupling takes the ground state's density of states at the Fermi level from 0.35 to 0.27 per eV per atom."]}, "run_times": {"this_property": ["r²SCAN+rVV10 single point with electric field gradients (7 atoms, 2,400 k-points): 53 s on 16 vCPUs (Intel Xeon).", "r²SCAN+rVV10 single point with electric field gradients on a coarser k-mesh as a check (7 atoms, 1,080 k-points): 3.2 min on 4 vCPUs (Intel Xeon).", "r²SCAN+rVV10 single point (7 atoms, 576 k-points): 18 s on 16 vCPUs (AMD EPYC).", "Together these used 32 vCPU-minutes."]}}